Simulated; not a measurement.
{"formula": "Ni4Ir2Pt3", "space_group": "C2/m", "property": "Mössbauer parameters", "of": {"nucleus": "193Ir"}, "method": {"name": "r²SCAN", "program": "dft", "known_error": "These runs use the DFT code's usual PAW data, as the ground state did."}, "notes": ["The hyperfine field rests on the calculated magnetic order, leaves out its orbital and dipolar parts, which can be as large, and isn't given as a value. It has hardly been tested at this nucleus, and may be several times off.", "Spin–orbit coupling is left out, which can move the gradients at and beside Ir and Pt. In our tests it moved some heavy elements' by next to nothing, and Bi's in Bi₂Se₃ by over half.", "The gradients are those of the magnetic state, whose order, uneven filling of the orbitals or slight distortion can give a site a gradient or an asymmetry that the structure's symmetry forbids.", "The line was fitted to shifts from −2.26 to +0.26 mm/s, so one outside that range may be further off.", "The remaining notes are on the crystal's structure and ground state.", "r²SCAN can give a metal moments that are too large, or that the real one lacks, and can choose the wrong order."], "values": {"sites": {"Ir": {"isomer_shift_mm_per_s": 0.32, "quadrupole_splitting_mm_per_s": 0.36, "Vzz_1e21_V_per_m2": 2.16, "asymmetry": 0.69, "Vzz_axis": "along c", "contact_hyperfine_field_T": null}}}, "structure": {"cell": {"a": 13.787, "b": 2.689, "c": 6.441, "beta": 90.15}, "sites": [["Ni", "4i", 0.2211, 0, 0.3319], ["Ni", "4i", 0.4411, 0, 0.6686], ["Ir", "4i", 0.3306, 0, 0.9944], ["Pt", "2a", 0, 0, 0], ["Pt", "4i", 0.1123, 0, 0.6502]], "relaxed_in": "r²SCAN", "starting_structure": "a calculated one from the Alexandria database"}, "ground_state": {"method": "r²SCAN", "program": "dft", "energy_above_hull_meV_per_atom": 63, "magnetic_order": "ferromagnetic"}, "notes_on_the_results": {"notes": ["The parameters are for atoms at rest. Velocities are for the γ ray of 73 keV. The splitting has the sign of eQVzz, for the ground level's tabulated quadrupole moment Q of +751 mb (Stone, IAEA, INDC(NDS)-0833, 2021).", "At Ir the calculation gives a contact hyperfine field of −31.0 T, counted as positive along the crystal's net spin moment.", "By Löwdin's projections in the DFT code, Ir's d orbitals hold 7.95 electrons, and dxy + dx²−y² − (dxz + dyz)/2 − dz² is −0.19, with z along the axis of Vzz. These counts move charge from anions to cations, so they compare only between sites with like neighbours, and to about 0.03 electron. A positive imbalance makes Vzz more positive, but uneven p orbitals, which aren't counted, often outweigh it.", "The isomer shift is against Ir metal, from the density at the nucleus by a straight line that is fitted to the measured shifts of 7 sites. So few sites make the known error itself unsure, and five of them are complex ions, which we calculated in salts of our own choice."]}, "run_times": {"this_property": ["r²SCAN single point with electric field gradients (9 atoms, 3,240 k-points, spin-polarised): 3.9 min on 16 vCPUs (Intel Xeon).", "r²SCAN single point with electric field gradients on a coarser k-mesh as a check (9 atoms, 1,728 k-points, spin-polarised): 3.6 min on 16 vCPUs (Intel Xeon).", "r²SCAN single point (9 atoms, 864 k-points, spin-polarised): 2.8 min on 16 vCPUs (Intel Xeon).", "Together these used 2.7 vCPU-hours."]}}